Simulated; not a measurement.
{"formula": "Sr6PaO8", "space_group": "Fm-3m", "property": "altermagnetism and spin splitting", "method": {"name": "r²SCAN", "program": "dft", "known_error": "Its classing of a given order agreed with a second analysis for all 137 antiferromagnets in our tests, so it is as sure as the calculated order and structure."}, "notes": ["These values belong to the calculated collinear order, which may well not be the real one, and another order would have others.", "In the calculated order, spins are opposed in half of the Pa–Pa pairs at 7.28 Å and in all at 10.30 Å. The real crystal's pattern can be another.", "The values leave out spin–orbit coupling.", "The remaining notes are on the crystal's structure and ground state.", "Few compounds of Pa have been made, so a missing competing phase is likelier than usual.", "A partly filled 5f shell has several states in r²SCAN, and a calculation can end in one that is up to 0.1 eV per atom above the lowest, with another gap and another ranking of the magnetic orders.", "The moments on protactinium are the spins alone, without the orbital moment, which opposes the spin and is usually as large or larger. The real moments on protactinium, and their order, may be quite different, or they may vanish.", "r²SCAN puts the filled 5f levels of protactinium too high and the empty ones too low, so the real gap may be much wider than r²SCAN's, as it was by 1.5 to 2 eV in our tests of three dioxides.", "The ground state's two gaps alone don't show whether spin–orbit coupling has inverted the bands.", "r²SCAN can choose the wrong magnetic order, or give one to a crystal that really has none."], "caution": "The crystal's structure or ground state is in some doubt; see the notes after the results.", "structure": {"cell": {"a": 10.299}, "sites": [["Sr", "24d", 0, 0.25, 0.25], ["Pa", "4a", 0, 0, 0], ["O", "8c", 0.25, 0.25, 0.25], ["O", "24e", 0.2193, 0, 0]], "relaxed_in": "r²SCAN", "starting_structure": "a calculated one from the Alexandria database"}, "values": {"is_altermagnet": false, "largest_spin_moment_within_a_sphere_μB": 0.61}, "ground_state": {"method": "r²SCAN", "program": "dft", "energy_above_hull_meV_per_atom": 30, "magnetic_order": "antiferromagnetic", "kind_of_order_is_decided_in_this_method": false}, "notes_on_the_results": {"notes": ["It isn't an altermagnet, since a translation takes one spin's atoms to the other's, which makes the two spins' bands the same at every k-point. None of the orders that were searched is one.", "The remaining notes are on the crystal's structure and ground state.", "The magnetic order is undecided, since the lowest states are too close to rank with confidence. The spins lie 7.3 Å or more apart and hardly couple, so they would be paramagnetic at all but the lowest temperatures.", "The gap depends on the order: in r²SCAN and on the same k-points, another state, with a net moment of 1.0 μB per formula unit, has a gap that is 0.13 eV narrower."]}}